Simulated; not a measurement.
{"formula": "Sc4Ag3", "space_group": "I4/mmm", "property": "orbital make-up of the electronic states", "method": {"name": "r²SCAN, with Löwdin's projections of the states", "program": "our DFT code", "known_error": "In our tests on 61 crystals, our DFT code and VASP agreed within 0.05 eV on a centre and 1 point on a share nine times in ten, but another choice of orbitals often changes a share by 10 to 60% of itself, and typically moves a centre by 0.1 eV, or by 0.3 for an early metal's d and 0.7 for a metal's p."}, "notes": ["Our DFT code projects the states on free atoms' orbitals, made orthogonal by Löwdin's method, and our own script averages over energy, so counts and shares are approximate.", "A shell's centre is the mean energy of the middle 80% of its filled states, over all its element's atoms, and its marks are the means around their 10% and 90% points. Its count includes its share of the bonds, so a formally empty shell has one too.", "Energies are from the Fermi level, and states are counted down to −12 eV, or −17 for Sc 3d. A shell may have gaps between its marks, so its centre is a mean and needn't be a level. Weight in a distant band can pull a mark far out, and the centre too.", "Densities of states are of both spins, and are converged to about 5%, except beside narrow peaks and in dips. Those at the Fermi level are averaged over about 0.1 eV, so beside a steep edge they take in its tail.", "The rest of the states lies in shells that aren't named, such as most elements' outer s, or in no orbital, as between the atoms. Most metals' empty p shells aren't projected on, so their neighbours' counts and shares take in part of that weight.", "The d shell of Sc is wide enough to take in part of the neighbours' states, so its weight in the filled states and at the Fermi level can be too high.", "The remaining notes are on the crystal's structure and ground state.", "r²SCAN can give a metal moments that are too large, or that the real one lacks, and can choose the wrong order."], "caution": "The crystal's structure or ground state is in some doubt; see the notes after the results.", "values": {"filled_shells": {"Sc 3d": {"electrons_per_atom": 1.9, "centre_eV": -1.22, "lower_mark_eV": -4.3, "upper_mark_eV": -0.2}, "Ag 4d": {"electrons_per_atom": 9.8, "centre_eV": -5.2, "lower_mark_eV": -5.9, "upper_mark_eV": -4.4}}, "states_at_the_fermi_level_per_eV_per_atom": 0.58, "mean_states_per_eV_per_atom_in_ranges_from_the_fermi_level": {"−1.5 to 0 eV": 0.72, "−0.3 to 0 eV": 0.75, "0 to 0.3 eV": 0.53, "0 to 1.5 eV": 0.94}, "shares_at_the_fermi_level_percent": {"Sc 3d": 66, "Ag 4d": 2, "the rest": 31}, "states_at_the_fermi_level_per_eV_per_atom_of_its_element": {"Sc 3d": 0.68, "Ag 4d": 0.033}}, "structure": {"cell": {"a": 3.487, "c": 23.963}, "sites": [["Sc", "4e", 0, 0, 0.1566], ["Sc", "4e", 0, 0, 0.4301], ["Ag", "2a", 0, 0, 0], ["Ag", "4e", 0, 0, 0.2825]], "relaxed_in": "r²SCAN", "starting_structure": "a calculated one from the Alexandria database"}, "ground_state": {"method": "r²SCAN", "program": "our DFT code", "energy_above_hull_meV_per_atom": 47, "magnetic_order": "ferromagnetic", "kind_of_order_is_decided_in_this_method": false}, "notes_on_the_results": {"notes": ["Within 1.5 eV of the Fermi level the density of states, per eV and atom and averaged over about 0.1 eV, is highest (1.57) at +1.45 eV. Within 1.5 eV of the Fermi level it is lowest (0.33) at the lower end of that range.", "The remaining notes are on the crystal's structure and ground state.", "The magnetic order is undecided, since the lowest states are too close to rank with confidence."]}, "run_times": {"this_property": ["Our DFT code, r²SCAN single point with density of states (7 atoms, 10×10×10 k-mesh, 19×19×19 k-mesh for the density of states, spin-polarised): 58 s on 16 vCPUs (AMD EPYC)."]}}